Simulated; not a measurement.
{"formula": "NaAg2AlF6", "space_group": "R-3", "property": "relaxed structure and formation energy", "method": {"name": "r²SCAN", "program": "dft", "known_error": "On oxides and halides in our tests, it missed measured formation enthalpies by 0.07 eV per atom and volumes by 1% on average. Its competing phases and elements may have used any of our builds. Put on one zero, their energies agreed within 0.13 meV per atom in nine of ten, but about one magnetic run in fifty ended in another state."}, "notes": ["A learned potential took the relaxation's first steps, and DFT finished it. No distortion of lower symmetry was looked for, except any that an order of spins or orbitals brings, so the crystal may be unstable against one.", "The hull is built from a list of measured and predicted phases of these elements, in the same method. Most of those were relaxed by a learned potential and then loosely by DFT, which in a few left the potential's cell as it was.", "In our tests the cohesive energies of 22 transition metals missed by 0.4 eV per atom on average, and a compound carries its elements' errors in proportion.", "Through its 6 F, Na shares faces with 2 Ag, edges with 6 Ag, and corners with 6 Al. Through its 9 F, Ag shares faces with 1 Na and 1 Al, edges with 3 Na, 6 Ag and 3 Al, and corners with 6 Ag. Through its 6 F, Al shares faces with 2 Ag, edges with 6 Ag, and corners with 6 Na.", "The formation energy is relative to bcc Na, fcc Ag, fcc Al and F₂ molecules.", "r²SCAN puts Cu's and Ag's filled d levels too high, so such a compound's gap is typically 1 to 2 eV too narrow, and can close."], "values": {"formation_energy_eV_per_atom": -2.654, "energy_above_hull_meV_per_atom": 0, "cohesive_energy_eV_per_atom": 4.22, "band_gap_eV": 2.91, "gap_is_direct": false, "least_direct_gap_eV": 3.14, "density_g_per_cm3": 5.1, "volume_Å3_per_atom": 12.37, "magnetic_order": "none", "dimensions_of_bonding": 3, "is_polar": false, "nearest_neighbours_Å": {"Al–F": 1.81, "Na–F": 2.23, "Ag–F": 2.4}, "neighbours": {"Na": "6 F at 2.23 Å [NaF₆ octahedron, angles 87 to 93°]", "Ag": "9 F (3 at 2.40, 3 at 2.76 and 3 at 2.88 Å) [3 more F at 3.24 Å]", "Al": "6 F at 1.81 Å [AlF₆ octahedron]", "F": "1 Al at 1.81 Å, 1 Na at 2.23 Å and 3 Ag (1 at 2.40, 1 at 2.76 and 1 at 2.88 Å)"}, "shortest_distances_of_other_pairs_Å": {"Ag–Al": 3.37, "Na–Ag": 3.41, "Ag–Ag": 3.93, "Na–Al": 3.95}, "lowest_mixture_of_other_formulas": [{"formula": "Ag2AlF5", "space_group": "Immm", "share_of_atoms": 0.533, "formation_energy_eV_per_atom": -2.545, "structure_is_from": "Alexandria"}, {"formula": "Na3AlF6", "space_group": "P2_1/c", "share_of_atoms": 0.333, "formation_energy_eV_per_atom": -3.403, "structure_is_from": "the Materials Project"}, {"formula": "AgF", "space_group": "P6_3/mmc", "share_of_atoms": 0.133, "formation_energy_eV_per_atom": -1.159, "structure_is_from": "our own calculations"}], "energy_above_that_mixture_meV_per_atom": -8}, "structure": {"cell": {"a": 5.623, "c": 13.551}, "sites": [["Na", "3a", 0, 0, 0], ["Ag", "6c", 0, 0, 0.2513], ["Al", "3b", 0, 0, 0.5], ["F", "18f", 0.0412, 0.4456, 0.2434]], "relaxed_in": "r²SCAN", "before_relaxation": {"source": "a calculated one, made by putting other elements into a structure from the Materials Project or the Crystallography Open Database and relaxing it with the learned potential PET-OMat", "space_group": "R-3", "cell": {"a": 5.754, "c": 13.871}, "sites": [["Na", "3a", 0, 0, 0], ["Ag", "6c", 0, 0, 0.2522], ["Al", "3b", 0, 0, 0.5], ["F", "18f", 0.0461, 0.4409, 0.2428]]}}, "notes_on_the_results": {"notes": ["The AgF in the mixture lies 20 meV per atom below a measured form, which is in space group Fm-3m (COD 9008598).", "Another structure of this formula, one from Alexandria in space group P2_1/c, lies 1 meV per atom below the crystal, which counts as a tie, and has nearly the same volume.", "No moments survive from a start with parallel spins.", "The band gap is indirect, from the zone-boundary point k = (0.5, 0, 0.5) to Γ. The least direct gap lies at Γ. Here k is in the reciprocal axes of the conventional cell."]}, "run_times": {"relaxation_and_ground_state": ["r²SCAN single point, 2 runs (10 atoms): 7 s (4×4×4 k-mesh, spin-polarised) and 12 s (7×7×7 k-mesh) on 4 vCPUs (Intel Xeon).", "r²SCAN relaxation (10 atoms, 4×4×4 k-mesh, 5 steps): 6 s on 16 vCPUs (AMD EPYC).", "r²SCAN single point with band energies, 2 runs (10 atoms, 4×4×4 k-mesh): 6 s (bands at 89 k-points) and 10 s (bands at 40 k-points) on 4 vCPUs.", "Together these used 3.9 vCPU-minutes."]}}